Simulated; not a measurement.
{"formula": "Zr6IrSe2", "space_group": "P-62m", "property": "Mössbauer parameters", "of": {"nucleus": "193Ir"}, "method": {"name": "r²SCAN", "program": "dft", "known_error": "These runs use's own PAW data, which differ from the ground state's."}, "notes": ["Spin–orbit coupling is left out, which can move the gradients at and beside Ir. In our tests it moved some heavy elements' by next to nothing, and Bi's in Bi₂Se₃ by over half."], "values": {"sites": {"Ir": {"isomer_shift_mm_per_s": 2.72, "quadrupole_splitting_mm_per_s": 4.76, "Vzz_1e21_V_per_m2": 30.9, "asymmetry": 0, "Vzz_axis": "along c"}}}, "structure": {"cell": {"a": 7.561, "c": 3.642}, "sites": [["Zr", "3f", 0.4149, 0, 0], ["Zr", "3g", 0.7445, 0, 0.5], ["Ir", "1a", 0, 0, 0], ["Se", "2d", "1/3", "2/3", 0.5]], "relaxed_in": "r²SCAN", "starting_structure": "a calculated one from the Alexandria database"}, "ground_state": {"method": "r²SCAN", "program": "dft", "energy_above_hull_meV_per_atom": 49, "magnetic_order": "none"}, "notes_on_the_results": {"notes": ["The parameters are for atoms at rest. Velocities are for the γ ray of 73 keV. The splitting has the sign of eQVzz, for the ground level's tabulated quadrupole moment Q of +751 mb (Stone, IAEA, INDC(NDS)-0833, 2021).", "By Löwdin's projections in the DFT code, Ir's d orbitals hold 7.87 electrons, and dxy + dx²−y² − (dxz + dyz)/2 − dz² is +0.04, with z along the axis of Vzz. These counts move charge from anions to cations, so they compare only between sites with like neighbours, and to about 0.03 electron. A positive imbalance makes Vzz more positive, but uneven p orbitals, which aren't counted, often outweigh it.", "The isomer shift is against Ir metal, from the density at the nucleus by a straight line that is fitted to the measured shifts of 7 sites. So few sites make the known error itself unsure, and five of them are complex ions, which we calculated in salts of our own choice."]}, "run_times": {"this_property": ["r²SCAN single point with electric field gradients (9 atoms, 2,662 k-points): 3.4 min on 4 vCPUs (Intel Xeon).", "r²SCAN single point with electric field gradients on a coarser k-mesh as a check (9 atoms, 1,458 k-points): 86 s on 4 vCPUs (Intel Xeon).", "r²SCAN single point (9 atoms, 686 k-points): 27 s on 4 vCPUs (AMD EPYC).", "Together these used 21 vCPU-minutes."]}}